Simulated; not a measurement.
{"material": "amorphous Si₆₇La₃₃ oxynitride with 55% N", "nominal_atomic_percent": {"La": 13.53, "N": 32.45, "O": 26.55, "Si": 27.47}, "how_its_cells_were_made": "The learned potential PET-MAD-S 1.6 cooled 6 melts of about 101 atoms (starting temperature 3500 to 4100 K) at 76 to 90 K/ps, with its pressure corrected to DFT's, to 45% of their starting temperature, and then to 300 K in a few ps. VASP, in r²SCAN+rVV10 without spin, then relaxed each glass's atoms and volume at 0 K. Springs kept the hot anions from pairing. So fast a quench leaves more disorder than a real glass has, and the composition may really crystallise or unmix.", "cell": "Number 6 of 6. One cell's values scatter about the glass's.", "atoms_in_the_cell": {"La": 14, "N": 32, "O": 27, "Si": 27}, "structure": {"method": "A learned potential's quench, last relaxed in r²SCAN+rVV10 by our DFT code.", "cubic_cell_side_angstrom": 11.042, "positions_angstrom": {"La": [[9.2, 0.28, 6.53], [2.38, 3.86, 1.41], [0.79, 8.02, 1.87], [9.96, 4.64, 4.45], [2.18, 1.45, 7.31], [4.98, 0.07, 5.26], [8.7, 10.17, 10.66], [10.96, 2.03, 9.88], [9.68, 7.11, 7.5], [1.98, 5.45, 6.44], [6.14, 5.63, 0.44], [5.04, 0.84, 1.8], [10.88, 0.6, 2.42], [3.04, 8.86, 7.96]], "N": [[3.97, 10.39, 10.65], [8.19, 2.49, 5.35], [1.94, 7.61, 10.61], [6.37, 1.01, 3.55], [10.33, 5.96, 2.09], [9.01, 0.22, 4.07], [5.68, 9.33, 9.13], [4.23, 0.37, 7.86], [3.14, 4.94, 4.11], [6.48, 9.62, 0.82], [0.92, 9.28, 4.04], [7.9, 5.47, 3.59], [2.76, 6.42, 1.81], [0.04, 9.37, 6.92], [3.96, 3.15, 8.24], [9.79, 4.52, 7.28], [5.28, 8.95, 6.35], [8.68, 4.44, 0.87], [5.73, 3.91, 4.67], [9.54, 1.39, 0.58], [7.71, 7.1, 1.32], [5.97, 1.26, 9.41], [9.17, 9.41, 1.98], [3.56, 5.05, 10.59], [10.5, 8.52, 9.56], [0.67, 3.39, 5.57], [8.35, 2.79, 9.19], [1.53, 10.61, 9.13], [3.24, 2.35, 5.06], [7.07, 4.42, 7.05], [4.71, 7.48, 0.05], [0.06, 6.82, 5.52]], "O": [[6.99, 7.33, 7.63], [5.84, 3.77, 10.0], [10.7, 1.81, 7.43], [1.04, 2.67, 3.04], [1.03, 6.78, 8.23], [1.17, 3.62, 8.18], [3.94, 7.66, 4.07], [5.94, 1.98, 6.65], [2.17, 1.46, 11.02], [1.11, 0.8, 4.78], [2.72, 10.25, 5.99], [7.04, 2.29, 0.64], [0.27, 3.82, 0.41], [4.22, 2.94, 2.56], [7.71, 9.81, 7.44], [3.59, 7.04, 6.57], [7.21, 9.0, 3.49], [7.86, 5.53, 9.03], [3.29, 10.8, 3.49], [5.11, 5.71, 8.56], [8.7, 2.57, 2.81], [10.6, 6.04, 10.36], [5.95, 6.51, 5.27], [1.28, 10.25, 0.89], [5.3, 5.84, 2.79], [9.93, 10.97, 8.91], [9.43, 8.83, 4.91]], "Si": [[8.6, 2.69, 1.17], [6.93, 2.51, 10.03], [0.02, 8.54, 5.34], [7.93, 1.56, 3.92], [5.22, 9.02, 10.86], [4.74, 7.57, 5.52], [5.05, 1.89, 8.02], [3.69, 6.26, 3.2], [8.6, 5.9, 2.11], [0.58, 7.21, 9.75], [2.06, 10.43, 4.51], [8.74, 9.65, 3.66], [6.31, 5.44, 4.07], [1.6, 2.41, 4.55], [6.6, 5.78, 7.94], [0.06, 9.82, 8.6], [6.76, 3.23, 5.86], [10.99, 3.37, 7.11], [4.11, 3.52, 4.15], [3.22, 6.67, 0.15], [6.42, 8.89, 7.6], [4.98, 10.91, 9.29], [4.4, 4.36, 9.3], [7.49, 8.68, 1.87], [10.3, 5.06, 0.6], [2.21, 10.88, 10.72], [8.41, 4.13, 8.18]]}}, "density": {"method": "The volume that VASP's r²SCAN+rVV10 gave after the learned potential's quench.", "known_error": "It was 4% from the measured density (root mean square) in 45 oxide glasses and dense films.", "g_per_cm3": 4.42}, "thermal_conductivity": {"method": "Calculated by the harmonic theory of Allen and Feldman, in r²SCAN+rVV10 without spin, by our plane-wave PAW DFT code. That relaxed the cell's atoms again at its volume, to 0.003 eV/Å, and found its force constants by perturbation theory, at 500 eV and Γ. They were interpolated to 4×4×4 wavevectors, with the long-ranged forces of the Born charges. A mode's diffusivity sums its couplings to the others by the heat flux, and we gave that sum's delta function a Gaussian's standard deviation of 1.4 meV, which is four spacings of the lower half of the modes. The modes have Bose–Einstein statistics, and the structure is frozen at every temperature. Anharmonicity, the long free paths of sound waves, any electrons' heat and a film's interfaces are left out.", "known_error": "It usually reads low, and it failed its check on films. For about 55 bulk oxide glasses at room temperature, it gave a median 0.8 of the measured value, and 0.65 to 1.1 for eight in ten. About a quarter of those were measured as diffusivities, which we multiplied by our own heat capacities. For 19 oxide and nitride films the median was 0.8 too, but that range was 0.5 to 1.6, and it predicted the changes between one laboratory's films no better than assuming none. In–Zn and In–Ga–Zn oxides read 0.45 to 0.75, and no oxide of Hf or Zr could be checked. Other temperatures are nearly unchecked, and the cold values can be much lower still, as Si₃N₄'s was at 100 K.", "at_300_k_w_per_m_k": 0.744, "along_x_y_and_z_at_300_k_w_per_m_k": [0.701, 0.745, 0.786], "by_temperature_w_per_m_k": {"100 K": 0.346, "150 K": 0.491, "200 K": 0.6, "250 K": 0.682, "300 K": 0.744, "400 K": 0.828, "500 K": 0.878, "600 K": 0.911}}, "dielectric_response": {"method": "Perturbation theory in r²SCAN+rVV10 by our DFT code, on a shifted 2×2×2 mesh, with the ions' part from the harmonic modes at Γ. One soft mode can dominate that part in a cell.", "known_error": "These weren't themselves checked against measurements. In 356 oxide cells both constants were a median 2% above those of a method in VASP, whose static constant erred by about 25% against measured oxides. That one was 1.6 to 1.8 times too high for five of nine films with much La or Zr, and only 0.4 to 0.6 of the four highest measured constants, those of Nb₂O₅, SrTa₂O₆, LaLuO₃ and a bismuth borate.", "electronic_dielectric_constant": 4.09, "static_dielectric_constant": 20.6, "mean_born_charges_e": {"La": 4.05, "N": -2.62, "O": -2.18, "Si": 3.19}}, "run_times": ["r²SCAN+rVV10 relaxation, perturbation theory with a field and Allen–Feldman sums in our DFT code (100 atoms): 451 s on 16 vCPUs (AMD EPYC)."]}